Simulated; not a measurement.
{"series": "Responses to fields and strains: ZrO2 with 1 Ca on cation sites and 1 anion vacancy, in a cell of 32 formula units, as a (001) film", "what_changes": "the strain", "about": "These values are gathered from the members' own records, and the series may have further members that aren't given here. A pair of members is compared in the methods that have both. The methods disagree on it if two put it in opposite orders, each by more than any stated margin, and it's otherwise too close to tell if one is within that margin. Signs are counted likewise. A percentage is null where the mean size is within the margin. Agreement between methods doesn't show that they're right.", "quantities": [{"quantity": "the polar phase's static permittivity normal to the film", "methods_and_checks": ["DFT, for one domain at 0 K, from structures that the learned potential PET-MAD proposed. Each functional has its own relaxations. Against measurements, the static permittivity of stress-free cells in r²SCAN+rVV10 had errors of −31 to +145% (8 values) in HfO2 and its alloys and −11 to +27% (6 values) in ZrO2 and its alloys."], "members": [{"member": "-3%", "r²SCAN+rVV10": 27.3, "r²SCAN": 27.6, "PBEsol": 28.2, "LDA": 28.4}, {"member": "-2%", "r²SCAN+rVV10": 27.1, "r²SCAN": 27.5, "PBEsol": 27.9, "LDA": 27.4}, {"member": "-1%", "r²SCAN+rVV10": 27.2, "r²SCAN": 27.8, "PBEsol": 28.0, "LDA": 26.9}, {"member": "0%", "r²SCAN+rVV10": 27.6, "r²SCAN": 28.4, "PBEsol": 28.4, "LDA": 26.8}, {"member": "1%", "r²SCAN+rVV10": 28.4, "r²SCAN": 29.4, "PBEsol": 29.2, "LDA": 27.1}, {"member": "2%", "r²SCAN+rVV10": 29.6, "r²SCAN": 31.0, "PBEsol": 30.5, "LDA": 27.9}, {"member": "3%", "r²SCAN+rVV10": 31.6, "PBEsol": 32.7, "LDA": 29.2}], "agreement": {"margin": 0.3, "all methods": {"on_each_member's_sign": {"agree": 7, "disagree": 0}, "on_each_pair's_order": {"agree": 10, "disagree": 4, "too_close_to_tell": 7}}, "PBEsol against r²SCAN+rVV10": {"on_each_member's_sign": {"agree": 7, "disagree": 0}, "on_each_pair's_order": {"agree": 17, "disagree": 0, "too_close_to_tell": 4}, "mean_difference": 0.871, "mean_absolute_difference_as_percent_of_the_mean_size": 3.1, "mean_absolute_difference_in_changes_between_members_as_percent_of_their_mean_size": 6.2}, "LDA against r²SCAN+rVV10": {"on_each_member's_sign": {"agree": 7, "disagree": 0}, "on_each_pair's_order": {"agree": 10, "disagree": 3, "too_close_to_tell": 8}, "mean_difference": -0.729, "mean_absolute_difference_as_percent_of_the_mean_size": 4.0, "mean_absolute_difference_in_changes_between_members_as_percent_of_their_mean_size": 79.9}, "r²SCAN against r²SCAN+rVV10": {"on_each_member's_sign": {"agree": 6, "disagree": 0}, "on_each_pair's_order": {"agree": 11, "disagree": 0, "too_close_to_tell": 4}, "mean_difference": 0.75, "mean_absolute_difference_as_percent_of_the_mean_size": 2.7, "mean_absolute_difference_in_changes_between_members_as_percent_of_their_mean_size": 45.7}}}, {"quantity": "the polar phase's e33, in C/m²", "methods_and_checks": ["DFT, for one domain at 0 K, from structures that the learned potential PET-MAD proposed. Each functional has its own relaxations. Signs are for an axis along the polarisation, as counted from the fluorite structure. This quantity wasn't checked against measurements in HfO2 or ZrO2."], "members": [{"member": "-3%", "r²SCAN+rVV10": -0.54, "r²SCAN": -0.25, "PBEsol": -0.43, "LDA": -0.78}, {"member": "-2%", "r²SCAN+rVV10": -0.88, "r²SCAN": -0.62, "PBEsol": -0.77, "LDA": -1.09}, {"member": "-1%", "r²SCAN+rVV10": -1.19, "r²SCAN": -0.96, "PBEsol": -1.08, "LDA": -1.36}, {"member": "0%", "r²SCAN+rVV10": -1.49, "r²SCAN": -1.29, "PBEsol": -1.38, "LDA": -1.62}, {"member": "1%", "r²SCAN+rVV10": -1.79, "r²SCAN": -1.62, "PBEsol": -1.68, "LDA": -1.87}, {"member": "2%", "r²SCAN+rVV10": -2.09, "r²SCAN": -1.97, "PBEsol": -2.0, "LDA": -2.15}, {"member": "3%", "r²SCAN+rVV10": -2.42, "PBEsol": -2.37, "LDA": -2.43}], "agreement": {"margin": 0.015, "all methods": {"on_each_member's_sign": {"agree": 7, "disagree": 0}, "on_each_pair's_order": {"agree": 21, "disagree": 0}}, "PBEsol against r²SCAN+rVV10": {"on_each_member's_sign": {"agree": 7, "disagree": 0}, "on_each_pair's_order": {"agree": 21, "disagree": 0}, "mean_difference": 0.0986, "mean_absolute_difference_as_percent_of_the_mean_size": 6.6, "mean_absolute_difference_in_changes_between_members_as_percent_of_their_mean_size": 2.5}, "LDA against r²SCAN+rVV10": {"on_each_member's_sign": {"agree": 7, "disagree": 0}, "on_each_pair's_order": {"agree": 21, "disagree": 0}, "mean_difference": -0.129, "mean_absolute_difference_as_percent_of_the_mean_size": 8.7, "mean_absolute_difference_in_changes_between_members_as_percent_of_their_mean_size": 12.5}, "r²SCAN against r²SCAN+rVV10": {"on_each_member's_sign": {"agree": 6, "disagree": 0}, "on_each_pair's_order": {"agree": 15, "disagree": 0}, "mean_difference": 0.212, "mean_absolute_difference_as_percent_of_the_mean_size": 15.9, "mean_absolute_difference_in_changes_between_members_as_percent_of_their_mean_size": 10.7}}}, {"quantity": "the polar phase's d33 with its plane clamped, in pm/V", "methods_and_checks": ["DFT, for one domain at 0 K, from structures that the learned potential PET-MAD proposed. Each functional has its own relaxations. Signs are for an axis along the polarisation, as counted from the fluorite structure. This quantity wasn't checked against measurements in HfO2 or ZrO2."], "members": [{"member": "-3%", "r²SCAN+rVV10": -1.31, "r²SCAN": -0.6, "PBEsol": -1.06, "LDA": -1.84}, {"member": "-2%", "r²SCAN+rVV10": -2.21, "r²SCAN": -1.54, "PBEsol": -1.98, "LDA": -2.67}, {"member": "-1%", "r²SCAN+rVV10": -3.09, "r²SCAN": -2.46, "PBEsol": -2.89, "LDA": -3.49}, {"member": "0%", "r²SCAN+rVV10": -4.02, "r²SCAN": -3.44, "PBEsol": -3.84, "LDA": -4.36}, {"member": "1%", "r²SCAN+rVV10": -5.04, "r²SCAN": -4.53, "PBEsol": -4.9, "LDA": -5.31}, {"member": "2%", "r²SCAN+rVV10": -6.21, "r²SCAN": -5.9, "PBEsol": -6.16, "LDA": -6.42}, {"member": "3%", "note": "Its own record lists a doubt. The polar phase's softest strain has a modulus of 37 GPa in r²SCAN+rVV10, 33 GPa in PBEsol and 54 GPa in LDA, so the constants d that involve it are uncertain.", "r²SCAN+rVV10": -8.05, "PBEsol": -8.38, "LDA": -7.76}], "agreement": {"margin": 0.05, "all methods": {"on_each_member's_sign": {"agree": 7, "disagree": 0}, "on_each_pair's_order": {"agree": 21, "disagree": 0}}, "PBEsol against r²SCAN+rVV10": {"on_each_member's_sign": {"agree": 7, "disagree": 0}, "on_each_pair's_order": {"agree": 21, "disagree": 0}, "mean_difference": 0.103, "mean_absolute_difference_as_percent_of_the_mean_size": 4.6, "mean_absolute_difference_in_changes_between_members_as_percent_of_their_mean_size": 7.2}, "LDA against r²SCAN+rVV10": {"on_each_member's_sign": {"agree": 7, "disagree": 0}, "on_each_pair's_order": {"agree": 21, "disagree": 0}, "mean_difference": -0.274, "mean_absolute_difference_as_percent_of_the_mean_size": 8.4, "mean_absolute_difference_in_changes_between_members_as_percent_of_their_mean_size": 10.2}, "r²SCAN against r²SCAN+rVV10": {"on_each_member's_sign": {"agree": 6, "disagree": 0}, "on_each_pair's_order": {"agree": 15, "disagree": 0}, "mean_difference": 0.568, "mean_absolute_difference_as_percent_of_the_mean_size": 15.6, "mean_absolute_difference_in_changes_between_members_as_percent_of_their_mean_size": 7.5}}}, {"quantity": "the monoclinic phase's static permittivity normal to the film, with its long axis (when stress-free) along the film's normal and its twofold axis in the film's plane", "methods_and_checks": ["DFT, for one domain at 0 K, from structures that the learned potential PET-MAD proposed. Each functional has its own relaxations. Against measurements, the static permittivity of stress-free cells in r²SCAN+rVV10 had errors of −31 to +145% (8 values) in HfO2 and its alloys and −11 to +27% (6 values) in ZrO2 and its alloys."], "members": [{"member": "-3%", "r²SCAN+rVV10": 16.0, "r²SCAN": 16.1, "PBEsol": 16.4, "LDA": 15.6}, {"member": "-2%", "r²SCAN+rVV10": 16.0, "r²SCAN": 16.2, "PBEsol": 16.5, "LDA": 15.6}, {"member": "-1%", "r²SCAN+rVV10": 16.1, "r²SCAN": 16.5, "PBEsol": 16.7, "LDA": 15.7}, {"member": "0%", "r²SCAN+rVV10": 16.4, "r²SCAN": 16.8, "PBEsol": 17.0, "LDA": 16.0}, {"member": "1%", "r²SCAN+rVV10": 16.8, "r²SCAN": 17.4, "PBEsol": 17.5, "LDA": 16.3}], "agreement": {"margin": 0.2, "all methods": {"on_each_member's_sign": {"agree": 5, "disagree": 0}, "on_each_pair's_order": {"agree": 7, "disagree": 0, "too_close_to_tell": 3}}, "r²SCAN against r²SCAN+rVV10": {"on_each_member's_sign": {"agree": 5, "disagree": 0}, "on_each_pair's_order": {"agree": 7, "disagree": 0, "too_close_to_tell": 3}, "mean_difference": 0.34, "mean_absolute_difference_as_percent_of_the_mean_size": 2.1, "mean_absolute_difference_in_changes_between_members_as_percent_of_their_mean_size": 60.0}, "PBEsol against r²SCAN+rVV10": {"on_each_member's_sign": {"agree": 5, "disagree": 0}, "on_each_pair's_order": {"agree": 7, "disagree": 0, "too_close_to_tell": 3}, "mean_difference": 0.56, "mean_absolute_difference_as_percent_of_the_mean_size": 3.4, "mean_absolute_difference_in_changes_between_members_as_percent_of_their_mean_size": 35.0}, "LDA against r²SCAN+rVV10": {"on_each_member's_sign": {"agree": 5, "disagree": 0}, "on_each_pair's_order": {"agree": 7, "disagree": 0, "too_close_to_tell": 3}, "mean_difference": -0.42, "mean_absolute_difference_as_percent_of_the_mean_size": 2.6, "mean_absolute_difference_in_changes_between_members_as_percent_of_their_mean_size": 10.0}}}, {"quantity": "the tetragonal phase's static permittivity normal to the film, with its fourfold axis in the film's plane", "methods_and_checks": ["DFT, for one domain at 0 K, from structures that the learned potential PET-MAD proposed. Each functional has its own relaxations. Against measurements, the static permittivity of stress-free cells in r²SCAN+rVV10 had errors of −31 to +145% (8 values) in HfO2 and its alloys and −11 to +27% (6 values) in ZrO2 and its alloys."], "members": [{"member": "-2%", "r²SCAN+rVV10": 49.5, "r²SCAN": 56.1, "PBEsol": 53.1, "LDA": 42.7}, {"member": "-1%", "r²SCAN+rVV10": 56.5, "r²SCAN": 65.3, "PBEsol": 61.4, "LDA": 48.1}, {"member": "0%", "r²SCAN+rVV10": 66.4, "r²SCAN": 79.7, "PBEsol": 73.8, "LDA": 55.0}, {"member": "1%", "r²SCAN+rVV10": 82.0, "LDA": 65.2}], "agreement": {"margin": 0.7, "all methods": {"on_each_member's_sign": {"agree": 4, "disagree": 0}, "on_each_pair's_order": {"agree": 6, "disagree": 0}}, "LDA against r²SCAN+rVV10": {"on_each_member's_sign": {"agree": 4, "disagree": 0}, "on_each_pair's_order": {"agree": 6, "disagree": 0}, "mean_difference": -10.8, "mean_absolute_difference_as_percent_of_the_mean_size": 17.1, "mean_absolute_difference_in_changes_between_members_as_percent_of_their_mean_size": 30.7}, "r²SCAN against r²SCAN+rVV10": {"on_each_member's_sign": {"agree": 3, "disagree": 0}, "on_each_pair's_order": {"agree": 3, "disagree": 0}, "mean_difference": 9.57, "mean_absolute_difference_as_percent_of_the_mean_size": 16.6, "mean_absolute_difference_in_changes_between_members_as_percent_of_their_mean_size": 39.6}, "PBEsol against r²SCAN+rVV10": {"on_each_member's_sign": {"agree": 3, "disagree": 0}, "on_each_pair's_order": {"agree": 3, "disagree": 0}, "mean_difference": 5.3, "mean_absolute_difference_as_percent_of_the_mean_size": 9.2, "mean_absolute_difference_in_changes_between_members_as_percent_of_their_mean_size": 22.5}}}, {"quantity": "the monoclinic phase's static permittivity normal to the film, with its long axis (when stress-free) in the film's plane and its twofold axis in the film's plane", "methods_and_checks": ["DFT, for one domain at 0 K, from structures that the learned potential PET-MAD proposed. Each functional has its own relaxations. Against measurements, the static permittivity of stress-free cells in r²SCAN+rVV10 had errors of −31 to +145% (8 values) in HfO2 and its alloys and −11 to +27% (6 values) in ZrO2 and its alloys."], "members": [{"member": "2%", "r²SCAN+rVV10": 21.7, "r²SCAN": 22.2, "PBEsol": 22.8, "LDA": 21.4}, {"member": "3%", "r²SCAN+rVV10": 21.7, "r²SCAN": 22.2, "PBEsol": 22.7, "LDA": 21.4}], "agreement": {"margin": 0.2, "all methods": {"on_each_member's_sign": {"agree": 2, "disagree": 0}, "on_each_pair's_order": {"agree": 0, "disagree": 0, "too_close_to_tell": 1}}, "r²SCAN against r²SCAN+rVV10": {"on_each_member's_sign": {"agree": 2, "disagree": 0}, "on_each_pair's_order": {"agree": 0, "disagree": 0, "too_close_to_tell": 1}, "mean_difference": 0.5, "mean_absolute_difference_as_percent_of_the_mean_size": 2.3, "mean_absolute_difference_in_changes_between_members_as_percent_of_their_mean_size": null}, "PBEsol against r²SCAN+rVV10": {"on_each_member's_sign": {"agree": 2, "disagree": 0}, "on_each_pair's_order": {"agree": 0, "disagree": 0, "too_close_to_tell": 1}, "mean_difference": 1.05, "mean_absolute_difference_as_percent_of_the_mean_size": 4.8, "mean_absolute_difference_in_changes_between_members_as_percent_of_their_mean_size": null}, "LDA against r²SCAN+rVV10": {"on_each_member's_sign": {"agree": 2, "disagree": 0}, "on_each_pair's_order": {"agree": 0, "disagree": 0, "too_close_to_tell": 1}, "mean_difference": -0.3, "mean_absolute_difference_as_percent_of_the_mean_size": 1.4, "mean_absolute_difference_in_changes_between_members_as_percent_of_their_mean_size": null}}}]}